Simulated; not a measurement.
{"formula": "CoTa4Te4", "space_group": "Pbam", "property": "relaxed structure and formation energy", "method": {"name": "r²SCAN+rVV10", "program": "dft", "known_error": "On crystals of molecules or chains in our tests, it missed measured formation enthalpies by 0.07 eV per atom and volumes by 3% on average. Its competing phases and elements may have used any of our builds. Put on one zero, their energies agreed within 0.13 meV per atom in nine of ten, but about one magnetic run in fifty ended in another state."}, "notes": ["A learned potential took the relaxation's first steps, and DFT finished it. No distortion of lower symmetry was looked for, except any that an order of spins or orbitals brings, so the crystal may be unstable against one.", "The values with spin–orbit coupling rest on a further run, with no atom moved and the spins started along c. All the others leave it out.", "The hull is built from a list of measured and predicted phases of these elements, in the same method. Most of those were relaxed by a learned potential and then loosely by DFT, which in a few left the potential's cell as it was.", "In our tests the cohesive energies of 22 transition metals missed by 0.4 eV per atom on average, and a compound carries its elements' errors in proportion.", "The states at the Fermi level are averaged over about 0.1 eV.", "A label such as Ta1 counts that element's sites, in the structure's order.", "The formation energy is relative to ferromagnetic fcc Co (lower in r²SCAN+rVV10 than its usual form), bcc Ta and trigonal Te.", "Our list of phases has no other structure of this formula, so none was compared."], "caution": "Some of these results are doubtful; see the notes after them.", "structure": {"cell": {"a": 10.619, "b": 18.423, "c": 4.759}, "sites": [["Co", "4e", 0, 0, 0.2496], ["Ta", "4g", 0.102, 0.109, 0], ["Ta", "4g", 0.1907, 0.9408, 0], ["Ta", "4h", 0.063, 0.8814, 0.5], ["Ta", "4h", 0.2075, 0.0352, 0.5], ["Te", "4g", 0.1057, 0.7939, 0], ["Te", "4g", 0.1425, 0.5628, 0], ["Te", "4h", 0.169, 0.3977, 0.5], ["Te", "4h", 0.1753, 0.1881, 0.5]], "relaxed_in": "r²SCAN+rVV10", "before_relaxation": {"source": "a calculated one from the Materials Project", "space_group": "Pbam", "cell": {"a": 10.638, "b": 18.458, "c": 4.814}, "sites": [["Co", "4e", 0, 0, 0.2494], ["Ta", "4g", 0.101, 0.1107, 0], ["Ta", "4g", 0.1937, 0.9412, 0], ["Ta", "4h", 0.0658, 0.8807, 0.5], ["Ta", "4h", 0.2083, 0.0371, 0.5], ["Te", "4g", 0.1105, 0.7934, 0], ["Te", "4g", 0.1413, 0.5652, 0], ["Te", "4h", 0.1652, 0.3997, 0.5], ["Te", "4h", 0.1725, 0.1911, 0.5]]}}, "values": {"formation_energy_eV_per_atom": -0.406, "energy_above_hull_meV_per_atom": 0, "cohesive_energy_eV_per_atom": 5.78, "band_gap_eV": 0.0, "states_at_fermi_level_per_eV_per_atom": 0.39, "unenhanced_sommerfeld_coefficient_mJ_per_K2_per_mol_of_atoms": 0.91, "density_g_per_cm3": 9.23, "volume_Å3_per_atom": 25.86, "magnetic_order": "antiferromagnetic", "kind_of_order_is_decided_in_this_method": false, "net_moment_μB_per_formula_unit": 0.0, "formation_energy_with_spin_orbit_eV_per_atom": -0.41, "band_gap_with_spin_orbit_eV": 0.0, "states_at_fermi_level_with_spin_orbit_per_eV_per_atom": 0.37, "dimensions_of_bonding": 1, "is_polar": false, "nearest_neighbours_Å": {"Co–Co": 2.38, "Co–Ta": 2.57, "Ta–Te": 2.84}, "neighbours": {"Co": "2 Co at 2.38 Å and 8 Ta (2 at 2.57, 2 at 2.58 and 4 at 2.59 Å)", "Ta1, Ta2, Ta3 and Ta4": "2 Co at 2.57 to 2.59 Å, 4 Te at 2.84 to 2.92 Å and 6 Ta at 2.95 to 3.26 Å", "Te1, Te2, Te3 and Te4": "4 Ta at 2.84 to 2.92 Å"}, "lowest_mixture_of_other_formulas": [{"formula": "Ta2Te3", "space_group": "C2/m", "share_of_atoms": 0.741, "formation_energy_eV_per_atom": -0.417, "structure_is_from": "the Materials Project"}, {"formula": "TaCo", "space_group": "Pm-3m", "share_of_atoms": 0.148, "formation_energy_eV_per_atom": -0.207, "structure_is_from": "the Materials Project"}, {"formula": "Ta2Co", "space_group": "I4/mcm", "share_of_atoms": 0.111, "formation_energy_eV_per_atom": -0.185, "structure_is_from": "the Materials Project"}], "energy_above_that_mixture_meV_per_atom": -46}, "notes_on_the_results": {"notes": ["Through its 4 Te, each Ta shares edges with 4 Ta, and corners with 4 Ta (Ta–Te–Ta 69 to 110°). That count leaves out Co.", "The strongest bonds, judged by their lengths, form chains, and the shortest contact between those is Te–Te at 3.81 Å.", "The relaxed crystal is itself among the listed phases, one from the Materials Project, and the Materials Project or the COD lists a sample in its space group.", "The magnetic order is undecided, since the lowest states are too close to rank with confidence. DFT often gives a metal weak moments that the real one lacks, so this one's may not be real.", "The moments vanish in a run with spin–orbit coupling, so the magnetic order that is given may exist only without it."]}, "run_times": {"relaxation_and_ground_state": ["The learned potential PET-OMat, first guess at the structure, which DFT may not use (36 atoms): 13 s on 4 vCPUs (AMD EPYC).", "r²SCAN+rVV10 single point (36 atoms, 12 k-points, spin-polarised): 33 s on 16 vCPUs (AMD EPYC).", "r²SCAN+rVV10 relaxation (36 atoms, 42 k-points, spin-polarised, 6 steps): 2.5 min on 16 vCPUs (AMD EPYC).", "r²SCAN+rVV10 relaxation, 10 runs: from 46 s (36 atoms, 96 k-points, 4 steps) to 11 min (72 atoms, 60 k-points, spin-polarised, 4 steps) on 16 vCPUs (AMD EPYC), summing to 65 min.", "r²SCAN+rVV10 single point, 27 runs (light settings): from 21 s (36 atoms, 60 k-points) to 3.8 min (72 atoms, 28 k-points, spin-polarised) on 16 vCPUs (AMD EPYC), summing to 54 min.", "r²SCAN+rVV10 single point with band energies (72 atoms, 60 k-points, bands at 74 k-points, spin-polarised): 21 min on 16 vCPUs (AMD EPYC).", "r²SCAN+rVV10 single point with density of states (72 atoms, 15 k-points, 120-point k-mesh for the density of states, spin-polarised): 7.0 min on 16 vCPUs (AMD EPYC).", "r²SCAN+rVV10+SOC single point with density of states, 2 runs (72 atoms, 15 k-points, 120-point k-mesh for the density of states): 3.5 to 4.0 h each on 32 vCPUs (AMD EPYC).", "Together these used 279 vCPU-hours."]}}